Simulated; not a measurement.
{"formula": "Ba2Ag2TeSF2", "space_group": "P4mm", "property": "Seebeck coefficient against doping and temperature", "of": {"carriers": "electrons"}, "method": {"name": "Boltzmann equation at a constant relaxation time, on HSE06's bands with spin–orbit coupling, as our own script fitted them to its levels and r²SCAN's", "program": "The DFT code and BoltzTraP2 26.3.1", "known_error": "In our only tests with gaps over 1 eV in r²SCAN, on three oxides and TiCoSb, whose gaps reach 2.2 eV, it fell short of all 14 measured coefficients, typically by a third. Our checks add no k-points between the lines that a note describes, so a value can occasionally be off by several times what they show, above all where many bands cross near an edge, as in a supercell."}, "notes": ["Each mass is that of one parabolic band with as many electrons and the same conductivity or Seebeck coefficient.", "The values without an axis are for grains of all orientations side by side.", "While one sign of carrier conducts, the coefficient depends on how the relaxation time changes with energy, and not on its length. The second set of values has scattering in proportion to the density of states, which in doped crystals missed measurements by more, nearly always falling short, and sometimes had the wrong sign.", "The highest power factor is sought among the dopings of 10¹⁷ to 10²¹ per cm³ that give the coefficient the carriers' own sign, and leave the Fermi level within 0.5 eV of the gap.", "Doping only moves the Fermi level in the static crystal's bands, which is crude at 10²¹ per cm³. Phonon drag and polarons are left out, and whether the crystal can be so doped or so heated isn't calculated.", "The remaining notes are on the crystal's structure and ground state.", "r²SCAN puts Cu's and Ag's filled d levels too high, so such a compound's gap is typically 0.6 to 1.1 eV too narrow, and can close.", "With spin–orbit coupling a gap in r²SCAN is usually too narrow, so it needn't be nearer the real one than the gap without."], "caution": "Some of these results are doubtful; see the notes after them.", "structure": {"cell": {"a": 4.389, "c": 9.609}, "sites": [["Ag", "2c", 0.5, 0, 0], ["Ba", "1a", 0, 0, 0.3124], ["Ba", "1b", 0.5, 0.5, 0.6223], ["Te", "1a", 0, 0, 0.8064], ["S", "1b", 0.5, 0.5, 0.1673], ["F", "2c", 0.5, 0, 0.4706]], "relaxed_in": "r²SCAN", "starting_structure": "a calculated one from the Open Quantum Materials Database"}, "values": {"net_doping_per_cm3": [1e+18, 1e+19, 1e+20, 1e+21], "seebeck_coefficient_microvolt_per_K": {"300 K": [-359, -173, -51, null], "600 K": [-451, -258, -98, null], "900 K": [-507, -311, -136, null]}, "seebeck_coefficient_with_scattering_by_density_of_states_microvolt_per_K": {"300 K": [-311, -130, -23, null], "600 K": [-396, -204, -50, null], "900 K": [-446, -251, -78, null]}, "seebeck_coefficient_by_axis_microvolt_per_K": {"a": {"300 K": [-358, -173, -51, null], "600 K": [-451, -258, -99, null], "900 K": [-508, -313, -140, null]}, "c": {"300 K": [-359, -174, -51, null], "600 K": [-451, -258, -96, null], "900 K": [-504, -308, -128, null]}}, "conductivity_over_relaxation_time_1e18_per_ohm_m_s": {"300 K": [0.076, 0.75, 6.3, null], "600 K": [0.07, 0.69, 6.0, null], "900 K": [0.063, 0.63, 5.5, null]}, "conductivity_over_relaxation_time_by_axis_1e18_per_ohm_m_s": {"a": {"300 K": [0.081, 0.79, 6.7, null], "600 K": [0.074, 0.73, 6.3, null], "900 K": [0.067, 0.66, 5.9, null]}, "c": {"300 K": [0.067, 0.66, 5.6, null], "600 K": [0.062, 0.61, 5.3, null], "900 K": [0.056, 0.55, 4.8, null]}}, "fermi_level_above_the_conduction_band_bottom_eV": {"300 K": [-0.04, 0.03, 0.2, null], "600 K": [-0.14, -0.02, 0.18, null], "900 K": [-0.27, -0.08, 0.15, null]}, "conductivity_mass_in_electron_masses": {"300 K": [0.37, 0.38, 0.45, null], "600 K": [0.4, 0.41, 0.47, null], "900 K": [0.44, 0.45, 0.51, null]}, "seebeck_mass_in_electron_masses": {"300 K": [0.35, 0.35, 0.37, null], "600 K": [0.36, 0.36, 0.38, null], "900 K": [0.37, 0.37, 0.38, null]}, "highest_power_factor_over_relaxation_time_1e10_W_per_m_K2_s": {"300 K": 2.3, "600 K": 6.2, "900 K": 10}, "doping_at_that_power_factor_per_cm3": {"300 K": 2e+19, "600 K": 5e+19, "900 K": 8e+19}, "seebeck_coefficient_at_that_power_factor_microvolt_per_K": {"300 K": -134, "600 K": -141, "900 K": -151}, "gap_of_these_bands_eV": 2.07}, "ground_state": {"method": "r²SCAN", "program": "dft", "energy_above_hull_meV_per_atom": 12, "magnetic_order": "none"}, "notes_on_the_results": {"notes": ["The bands are r²SCAN's, corrected by a fit to HSE06's own levels at 53 k-points. Near the edges the fit misses a point that is left out of it by about 1 meV, on average.", "The bands have a gap of 2.07 eV, against a gap of 1.64 eV in r²SCAN with spin–orbit coupling.", "Within 0.3 eV of their bottom, the conduction bands have minima at Γ (one valley).", "The sums count the calculated bands' states within 1.2 eV of the band edges, with BoltzTraP2's limit on the Fermi function's argument (fd._FD_XMAX) set to 60. For the second set, our script finds the mean squared velocity at each energy in bins of 0.005 meV, on up to eight randomly shifted k-meshes.", "BoltzTraP2 interpolated the bands from 407 k-points that symmetry leaves distinct, and misses further points near the edges by about 1 meV. The crystal's lattice planes lie up to 9.6 Å apart, so each k-point near a band edge was put on a line of 16 across the zone, at right angles to those planes. As a check, the sums were repeated with lines of half as many, and with a Fourier series that is smoother from one line to the next, each time with other random shifts. That changes the given tables of Seebeck coefficients and conductivities by 1% or less, with a coefficient's size taken as at least 86 μV/K and at most 500.", "A null Seebeck coefficient at one doping is where the Fermi level would lie over 0.5 eV beyond the gap, which wasn't calculated."]}, "run_times": {"this_property": ["r²SCAN+SOC single point with band energies, 3 runs (8 atoms, 64 k-points): from 20 s (bands at 30 k-points) to 25 s (bands at 62 k-points) on 16 vCPUs, summing to 65 s.", "r²SCAN+SOC single point with band energies, 2 runs (8 atoms, 64 k-points): 31 s (bands at 6 k-points) and 39 s (bands at 5 k-points) on 4 vCPUs (Intel Xeon).", "Gaussian-process model of a hybrid's correction to the bands, 3 runs: 1 to 2 s each on 4 vCPUs (AMD EPYC), summing to 4 s.", "HSE06+SOC single point with band energies, 2 runs (8 atoms, 18 k-points, light settings): 3.4 min (bands at 20 k-points) and 4.7 min (bands at 27 k-points) on 16 vCPUs (Intel Xeon).", "r²SCAN+SOC single point with band energies, 2 runs (8 atoms, 64 k-points, bands at 132 k-points): 70 to 76 s each on 16 vCPUs (Intel Xeon).", "BoltzTraP2, band interpolation and Boltzmann transport, 3 runs (8 atoms, 10 bands): from 18 s (223 irreducible k-points) to 24 s (407 irreducible k-points) on 4 vCPUs (AMD EPYC), summing to 66 s.", "BoltzTraP2, band interpolation and search for valleys (8 atoms, 10 bands, 149 irreducible k-points): 3 s on 4 vCPUs (AMD EPYC).", "Together these used 3.2 vCPU-hours."]}}